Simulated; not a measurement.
{"formula": "FeNi3Ga2", "space_group": "P-3m1", "property": "magnetocrystalline anisotropy and orbital moments", "method": {"name": "r²SCAN with spin–orbit coupling, in the projected form, by second variation, summed by tetrahedra", "program": "dft", "known_error": "On 20 ferromagnetic metals in our tests, given their measured structures and orders, it had the measured easy direction for 16 and the anisotropy constant within a factor of two for 10, but another order can reverse its sign. r²SCAN has no unique form for spins that can tilt. On 60 random magnets with small cells, in the DFT code but with smearing, older PAW data and coarser k-meshes, the spin–orbit part in its multicollinear form, which we trust less, differed from the projected form's by a median of 21%, and had the other sign for 6. In the projected form, second variation came within 10% of self-consistent runs for 56 of the 58 of those that had both."}, "notes": ["The anisotropy is for 0 K, and includes the dipolar energy. We haven't tested the orbital moments against measurements.", "An element's sites are numbered as they come in the structure.", "The remaining notes are on the crystal's structure and ground state.", "r²SCAN puts the magnetic metals Cr, Fe and Co too low in energy beside many of their compounds, so one that has been made can seem unstable, most of all where that element is among its competing phases.", "r²SCAN can give a metal moments that are too large, or that the real one lacks, and can choose the wrong order."], "values": {"anisotropy_constant_MJ_per_m3": -0.67, "anisotropy_energy_meV_per_magnetic_atom": -0.29, "easy_plane_at_right_angles_to": "c", "direction_is_clear_of_the_k_point_error": true, "orbital_moments_μB": {"spins along c": {"Fe": 0.04, "Ni2": 0.03}, "spins along a": {"Fe": 0.045, "Ni2": 0.029}}}, "structure": {"cell": {"a": 4.036, "c": 4.986}, "sites": [["Fe", "1a", 0, 0, 0], ["Ni", "1b", 0, 0, 0.5], ["Ni", "2d", "1/3", "2/3", 0.1707], ["Ga", "2d", "1/3", "2/3", 0.6784]], "relaxed_in": "r²SCAN", "starting_structure": "a calculated one from the Alexandria database"}, "ground_state": {"method": "r²SCAN", "program": "dft", "energy_above_hull_meV_per_atom": 25, "magnetic_order": "antiferromagnetic"}, "notes_on_the_results": {"notes": ["In the calculated order, spins are parallel out to 4.04 Å, and opposed in all of the Fe–Fe pairs at 4.99 Å and in all at 6.41 Å. The real crystal's pattern can be another.", "Spin–orbit coupling is added to the collinear state by second variation. In r²SCAN the spin moments within atomic spheres are Fe ±3.07, Ni2 ±0.38 μB. The magnetic atoms are taken to be those of Fe.", "The spins lie in the plane at right angles to c. Along c they cost 0.293 meV per magnetic atom more, so K = −0.67 MJ/m³, to within about 0.01 from the k-points and how they are summed.", "In meV per magnetic atom, the energy along a less that along c is made of −0.182 from spin–orbit coupling in second variation with smearing, −0.007 from removing the smearing and −0.103 from the dipolar fields between the atoms (without a sample's shape). Half the change in each element's spin–orbit energy is Fe −0.144, Ni −0.038, Ga +0.004. That splits what two elements cause together equally between them, and would add up to the first part if second order were exact.", "Orbital moments are means over a site's atoms, projected on orthogonalised (Löwdin) atomic orbitals, in second variation, and positive where parallel to the atom's spin.", "The dipolar part is summed over the spin density of the run without spin–orbit coupling. It leaves out each atom's field on itself, taking an atom to be all the points that lie nearest to it.", "In its projected form, r²SCAN sees the spin density only along the direction that is being tested, so a tilt of the spins away from that direction has no exchange field.", "The finest k-mesh has 1,944 points. The directions' energies are summed on it by tetrahedra, which have no smearing but converge more slowly with the k-mesh. The density, the spin and orbital moments and the elements' shares have a Gaussian smearing of 0.1 eV. The PAW data and the cutoff, of 561 eV, are the defaults of the DFT code."]}, "run_times": {"this_property": ["r²SCAN single point (12 atoms, 243 k-points, spin-polarised): 18 s on 4 vCPUs (Intel Xeon).", "NumPy and SciPy, dipolar sum over the spin density: 6 s on 4 vCPUs (Intel Xeon).", "r²SCAN single point with force-theorem magnetic anisotropy, continued from the converged state (12 atoms, 243 k-points, 1,944-point k-mesh for the non-self-consistent bands, spin-polarised): 2.9 min on 4 vCPUs (Intel Xeon).", "Together these used 13 vCPU-minutes."]}}